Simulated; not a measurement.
{"material": "amorphous SiO₂/largely crystalline HfO₂ with an oxide layer of 50% Al and 50% In", "family": "dipole layers between amorphous silica and largely crystalline hafnia", "design": {"dopant": "Al", "codopant": "In", "share": 50}, "added_cations_1e14_per_cm2": {"Al": 3.63, "In": 3.63}, "method": "Learned potentials made this structure. NEP89 quenched the two films, and PET-MAD relaxed them, and then, with every mass set to 25 u, melted the middle of the stack at 5000 K, held it at 3200 K for 4.5 ps, cooled it to 1400 K in 9 ps and then to 100 K, and relaxed it. r²SCAN at 500 eV (PAW, Γ point, dipole correction) then relaxed it for up to 12 steps, towards 0.12 eV/Å. Atoms tagged 0 stayed where the potentials put them, and those tagged 2 moved as one body. The undoped stacks' and crystalline oxides' values were calculated beforehand in the DFT code, with the same PAW files. A threshold shift is the vacuum step of a blank, which is the same stack with a layer of HfO₂, less this stack's.", "check_against_measurements": "This method missed its check: for six elements, differences between mean shifts were 0.32 V off, where 0.25 was allowed and predicting no change gives 0.44. That supports a large change's direction, and not its size. The other quantities are unchecked. Measured with Al alone, in other stacks: +40 mV for each 10¹⁴/cm² (Suarez-Segovia et al., IEEE Electron Device Letters), and +0.12 V for 0.56 nm of its oxide (Zheng et al., IEEE Transactions on Electron Devices, 2022). No measured shift was compared for In.", "limits": "There is no silicon channel, gate metal or fixed charge, and the layer was put at the interface by hand. The potentials have no explicit long-range electrostatics. PET-MAD's energies favour large dipoles more than r²SCAN's do, so it probably exaggerates differences between layers. The slab's free faces can set its gap. The melt's height is fixed by an assumed volume for each oxide, which the added thickness mostly repeats.", "note": "This is one small glass. Its step scatters from glass to glass by 0.6 to 1.2 V, depending on the layer, so only the mean of many is a prediction. A state's shares are as the DFT code divides it among the atoms, and another division would give other shares.", "zero_of_the_shifts": "The blank only adds HfO₂ to HfO₂, which should shift nothing, yet its vacuum step lies 0.26 ± 0.05 V from that of the stack with no layer, for an unknown cause. So the zero of these shifts is unsure by about that much, and those from the blank were mostly more negative than the measured ones.", "threshold_shift_of_all_cells_V": {"mean": 0.037, "standard_error": 0.075, "cells": 128, "mean_from_the_stack_with_no_layer": 0.302}, "r2SCAN": {"vacuum_step_hafnia_less_silica_eV": -1.433, "slab_gap_eV": 2.769, "highest_filled_state_shares": {"O": 0.81, "Si": 0.0, "Hf": 0.03, "Al": 0.01, "In": 0.15}, "lowest_empty_state_shares": {"O": 0.51, "Si": 0.05, "Hf": 0.01, "Al": 0.0, "In": 0.43}, "threshold_shift_V": 0.203, "largest_force_left_eV_per_angstrom": 0.094, "dopants": {"Al": {"effective_coordination_number": 4.33, "oxygen_bond_angstrom": 1.809, "share_of_its_oxygens_on_Si": 0.24, "share_of_its_oxygens_on_Hf": 0.82}, "In": {"effective_coordination_number": 3.71, "oxygen_bond_angstrom": 2.134, "share_of_its_oxygens_on_Si": 0.54, "share_of_its_oxygens_on_Hf": 0.54}}, "Si_O_Si_bridges": 39, "oxygens_on_one_Si": 18, "O_O_bonds": 1}, "structure_from_the_learned_potentials": {"cell_angstrom": [10.5, 10.5, 29.0], "elements": "O Si O O Si Si O O O O O Si O Si O Si O O Si O O O O Si Si O Si O Si O Si O O O Si Si O O Si O O O Si O Si O Si Si Si O O O Si Si O O O Si O O O O O O O Si O O O O O O O O O Hf Hf O O O O O O O O Hf O O O O O O O Hf O O O O O O Hf Hf O O O O Hf O Hf Hf O O O Hf Hf O O O O Hf O O O Hf O Hf O O O Hf Hf Hf O Hf O Hf O Hf Hf Hf Hf O O Hf O O O O O O Al Al Al O In In O Al O O O In In O", "tags": "10000011001001100010110110111100101010111001000100110000111000100000101021221112222212211222121221111221111112211112122111212222222222111122111111111111111111111111", "positions_angstrom": [[8.504, 9.299, 9.866], [5.124, 1.172, 6.47], [5.323, 3.706, 8.808], [8.865, 1.651, 6.173], [7.66, 2.62, 6.692], [10.136, 1.412, 7.143], [5.589, 1.031, 13.039], [4.115, 0.3, 10.653], [8.237, 4.099, 6.44], [4.528, 6.225, 8.814], [9.99, 2.849, 17.6], [8.641, 9.618, 8.3], [7.549, 8.554, 5.448], [1.413, 9.726, 12.447], [1.322, 3.414, 11.536], [0.167, 6.698, 8.834], [8.772, 8.165, 7.598], [3.753, 8.69, 9.275], [2.982, 10.057, 9.733], [9.89, 0.076, 8.022], [1.619, 5.434, 14.5], [1.213, 0.633, 13.338], [0.75, 8.021, 8.038], [9.642, 8.232, 13.778], [10.473, 1.588, 13.827], [2.434, 0.303, 8.334], [7.366, 8.575, 10.782], [7.893, 7.25, 11.556], [2.907, 3.777, 11.564], [3.221, 4.318, 10.107], [5.025, 7.752, 8.859], [9.002, 6.321, 5.63], [6.105, 1.911, 10.582], [10.246, 2.674, 8.172], [0.755, 3.037, 16.606], [6.013, 2.256, 9.005], [9.18, 0.776, 14.479], [3.163, 4.462, 7.411], [10.34, 2.981, 11.048], [10.384, 9.057, 12.59], [6.822, 9.696, 11.752], [3.552, 1.296, 6.09], [1.809, 5.321, 7.108], [2.528, 8.834, 13.153], [9.44, 5.14, 6.658], [1.423, 5.681, 8.662], [2.34, 0.419, 6.724], [3.175, 5.106, 14.243], [8.935, 7.883, 5.99], [7.305, 10.165, 7.576], [1.744, 9.91, 10.838], [7.508, 3.433, 17.803], [4.047, 4.688, 8.803], [1.264, 8.144, 6.489], [5.156, 1.198, 8.108], [0.493, 4.634, 6.388], [6.196, 7.962, 9.893], [4.911, 1.364, 11.566], [9.826, 2.095, 12.368], [9.471, 5.82, 8.136], [0.996, 1.225, 6.318], [10.416, 8.448, 5.585], [10.375, 9.991, 17.733], [2.024, 6.709, 6.242], [6.22, 2.295, 5.98], [6.49, 9.203, 6.527], [7.465, 2.416, 8.296], [5.609, 8.139, 7.383], [10.463, 7.013, 10.376], [2.268, 9.375, 6.202], [10.338, 2.124, 9.586], [5.518, 10.246, 5.793], [4.282, 4.967, 23.502], [5.389, 4.842, 19.961], [6.766, 10.216, 21.734], [8.241, 3.216, 23.121], [9.158, 7.098, 19.393], [3.769, 3.782, 14.988], [7.727, 10.389, 17.505], [1.517, 3.213, 21.735], [4.284, 8.465, 23.498], [6.764, 3.217, 21.738], [9.489, 3.225, 21.534], [4.285, 1.466, 23.499], [2.339, 7.138, 19.187], [5.652, 4.967, 22.028], [4.242, 10.218, 21.541], [2.448, 10.06, 18.493], [8.181, 8.865, 14.2], [1.517, 6.713, 21.737], [1.842, 1.461, 23.549], [9.536, 1.468, 23.487], [0.205, 1.324, 19.806], [0.403, 4.964, 22.02], [4.85, 2.935, 17.695], [7.096, 8.468, 23.55], [1.841, 4.961, 23.55], [2.922, 1.619, 19.7], [0.074, 8.561, 19.884], [5.272, 10.427, 17.833], [9.395, 6.08, 11.656], [0.406, 8.462, 22.018], [4.238, 6.718, 21.543], [5.072, 8.483, 19.635], [7.916, 8.698, 19.613], [1.204, 4.598, 16.98], [6.558, 1.644, 17.961], [6.013, 1.92, 15.773], [6.428, 8.628, 17.94], [0.407, 1.462, 22.017], [7.097, 1.465, 23.548], [5.496, 1.516, 19.851], [8.103, 1.569, 19.458], [9.18, 10.359, 19.396], [4.082, 3.277, 19.494], [1.842, 8.464, 23.549], [2.801, 4.713, 19.496], [6.766, 6.716, 21.739], [1.519, 10.214, 21.732], [0.399, 6.242, 15.784], [2.027, 7.807, 16.351], [3.76, 5.835, 17.429], [9.535, 4.969, 23.494], [9.138, 3.386, 19.285], [9.537, 8.465, 23.49], [8.242, 6.714, 23.122], [4.237, 3.222, 21.544], [9.489, 6.717, 21.533], [7.095, 4.966, 23.552], [2.987, 3.212, 23.128], [8.243, 10.215, 23.119], [5.654, 1.466, 22.027], [9.492, 10.217, 21.533], [2.989, 10.212, 23.125], [9.158, 5.35, 15.93], [7.638, 5.398, 17.161], [6.044, 6.614, 18.029], [4.283, 6.402, 19.257], [2.989, 6.712, 23.128], [5.655, 8.467, 22.027], [4.163, 10.428, 19.476], [8.303, 5.312, 19.132], [0.14, 6.72, 17.92], [1.356, 8.449, 18.095], [9.802, 6.628, 13.51], [4.055, 6.425, 14.7], [5.271, 8.193, 16.206], [1.833, 1.978, 17.163], [3.803, 2.486, 11.93], [8.218, 7.624, 17.326], [1.564, 1.144, 18.665], [1.438, 5.47, 18.674], [5.128, 3.482, 16.034], [0.188, 4.858, 19.834], [9.019, 9.531, 16.164], [7.561, 0.229, 13.266], [9.336, 4.234, 11.026], [4.942, 6.412, 16.312], [0.44, 2.65, 14.997], [6.047, 5.007, 15.957], [3.27, 4.913, 12.632], [4.526, 0.636, 15.01], [3.417, 8.493, 14.968], [10.394, 8.28, 15.224]]}, "structure_after_r2SCAN": {"cell_angstrom": [10.5, 10.5, 29.0], "elements": "O Si O O Si Si O O O O O Si O Si O Si O O Si O O O O Si Si O Si O Si O Si O O O Si Si O O Si O O O Si O Si O Si Si Si O O O Si Si O O O Si O O O O O O O Si O O O O O O O O O Hf Hf O O O O O O O O Hf O O O O O O O Hf O O O O O O Hf Hf O O O O Hf O Hf Hf O O O Hf Hf O O O O Hf O O O Hf O Hf O O O Hf Hf Hf O Hf O Hf O Hf Hf Hf Hf O O Hf O O O O O O Al Al Al O In In O Al O O O In In O", "tags": "10000011001001100010110110111100101010111001000100110000111000100000101021221112222212211222121221111221111112211112122111212222222222111122111111111111111111111111", "positions_angstrom": [[8.496, 9.314, 9.862], [5.124, 1.172, 6.47], [5.323, 3.706, 8.808], [8.865, 1.651, 6.173], [7.66, 2.62, 6.692], [10.136, 1.412, 7.143], [5.471, 1.057, 13.007], [4.054, 0.286, 10.641], [8.237, 4.099, 6.44], [4.528, 6.225, 8.814], [9.982, 2.885, 17.358], [8.641, 9.618, 8.3], [7.549, 8.554, 5.448], [1.28, 9.726, 12.311], [1.211, 3.511, 11.505], [0.167, 6.698, 8.834], [8.772, 8.165, 7.598], [3.753, 8.69, 9.275], [2.951, 10.041, 9.711], [9.89, 0.076, 8.022], [1.582, 5.486, 14.245], [1.123, 0.639, 13.194], [0.75, 8.021, 8.038], [9.525, 8.308, 13.636], [10.409, 1.625, 13.672], [2.434, 0.303, 8.334], [7.335, 8.623, 10.767], [7.891, 7.335, 11.586], [2.816, 3.775, 11.481], [3.138, 4.221, 10.002], [5.025, 7.752, 8.859], [9.002, 6.321, 5.63], [6.037, 1.927, 10.584], [10.246, 2.674, 8.172], [0.737, 3.097, 16.359], [6.013, 2.256, 9.005], [9.118, 0.85, 14.371], [3.163, 4.462, 7.411], [10.254, 3.029, 10.977], [10.23, 9.122, 12.426], [6.75, 9.778, 11.667], [3.552, 1.296, 6.09], [1.809, 5.321, 7.108], [2.338, 8.77, 13.004], [9.44, 5.14, 6.658], [1.423, 5.681, 8.662], [2.34, 0.419, 6.724], [3.146, 5.175, 14.036], [8.935, 7.883, 5.99], [7.305, 10.165, 7.576], [1.657, 9.91, 10.724], [7.495, 3.482, 17.52], [4.047, 4.688, 8.803], [1.264, 8.144, 6.489], [5.156, 1.198, 8.108], [0.493, 4.634, 6.388], [6.206, 7.932, 9.884], [4.814, 1.379, 11.536], [9.724, 2.102, 12.235], [9.471, 5.82, 8.136], [0.996, 1.225, 6.318], [10.416, 8.448, 5.585], [10.406, 10.186, 17.516], [2.024, 6.709, 6.242], [6.22, 2.295, 5.98], [6.49, 9.203, 6.527], [7.465, 2.416, 8.296], [5.609, 8.139, 7.383], [10.433, 7.012, 10.372], [2.268, 9.375, 6.202], [10.311, 2.121, 9.572], [5.518, 10.246, 5.793], [4.2, 5.013, 23.211], [5.307, 4.874, 19.665], [6.684, 10.262, 21.444], [8.159, 3.263, 22.83], [9.066, 7.171, 19.109], [3.728, 3.845, 14.774], [7.687, 10.458, 17.298], [1.435, 3.259, 21.445], [4.202, 8.511, 23.208], [6.682, 3.264, 21.448], [9.407, 3.271, 21.243], [4.203, 1.512, 23.208], [2.286, 7.192, 18.903], [5.57, 5.013, 21.738], [4.16, 10.264, 21.251], [2.422, 10.064, 18.184], [8.082, 8.945, 14.079], [1.435, 6.759, 21.447], [1.76, 1.507, 23.258], [9.454, 1.515, 23.197], [0.146, 1.372, 19.548], [0.321, 5.01, 21.73], [4.817, 3.013, 17.435], [7.014, 8.514, 23.259], [1.759, 5.007, 23.26], [2.822, 1.645, 19.356], [-0.006, 8.614, 19.584], [5.213, 10.501, 17.53], [9.327, 6.085, 11.614], [0.324, 8.508, 21.728], [4.156, 6.765, 21.252], [5.009, 8.542, 19.338], [7.832, 8.767, 19.378], [1.174, 4.657, 16.714], [6.511, 1.724, 17.724], [5.983, 1.963, 15.549], [6.38, 8.69, 17.669], [0.325, 1.509, 21.727], [7.015, 1.512, 23.258], [5.41, 1.573, 19.571], [8.034, 1.638, 19.224], [9.104, 10.432, 19.154], [3.968, 3.316, 19.211], [1.76, 8.511, 23.258], [2.727, 4.779, 19.207], [6.684, 6.762, 21.448], [1.437, 10.26, 21.442], [0.348, 6.304, 15.513], [1.962, 7.792, 16.106], [3.741, 5.892, 17.141], [9.453, 5.015, 23.204], [9.099, 3.444, 19.023], [9.455, 8.511, 23.199], [8.161, 6.761, 22.832], [4.155, 3.268, 21.253], [9.407, 6.764, 21.243], [7.013, 5.012, 23.261], [2.905, 3.258, 22.837], [8.161, 10.261, 22.828], [5.572, 1.512, 21.736], [9.41, 10.263, 21.243], [2.907, 10.259, 22.834], [9.118, 5.379, 15.708], [7.593, 5.443, 16.91], [6.015, 6.672, 17.761], [4.231, 6.449, 18.966], [2.907, 6.758, 22.837], [5.573, 8.513, 21.736], [4.096, 10.483, 19.181], [8.251, 5.361, 18.876], [0.077, 6.752, 17.661], [1.285, 8.481, 17.826], [9.758, 6.69, 13.439], [4.028, 6.496, 14.455], [5.262, 8.248, 15.946], [1.809, 2.005, 16.86], [3.658, 2.461, 11.879], [8.205, 7.703, 17.114], [1.443, 1.107, 18.326], [1.362, 5.531, 18.403], [5.113, 3.547, 15.776], [0.134, 4.882, 19.556], [9.037, 9.718, 15.963], [7.444, 0.321, 13.203], [9.227, 4.262, 10.91], [4.935, 6.474, 16.042], [0.394, 2.746, 14.756], [6.03, 5.065, 15.671], [3.276, 4.971, 12.431], [4.399, 0.68, 14.99], [3.351, 8.549, 14.757], [10.335, 8.396, 15.05]]}, "run_times": ["melt and quench of 2 cells with the learned potential PET-MAD, 64 runs (164 atoms): 1,983 to 5,738 s each on 4 vCPUs (AMD EPYC, Intel Xeon).", "r²SCAN relaxation, 128 runs (164 atoms): 97 to 1,461 s each on 16 vCPUs (AMD EPYC, Intel Xeon).", "HSE06 single point, 4 runs (164 atoms): 412 to 609 s each on 16 vCPUs (AMD EPYC)."]}